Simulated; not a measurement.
{"material": "amorphous SiO₂/largely crystalline HfO₂ with an oxide layer of 75% Sc and 25% La", "family": "dipole layers between amorphous silica and largely crystalline hafnia", "design": {"dopant": "La", "codopant": "Sc", "share": 75}, "added_cations_1e14_per_cm2": {"La": 1.81, "Sc": 5.44}, "method": "Learned potentials made this structure. NEP89 quenched the two films, and PET-MAD relaxed them, and then, with every mass set to 25 u, melted the middle of the stack at 5000 K, held it at 3200 K for 4.5 ps, cooled it to 1400 K in 9 ps and then to 100 K, and relaxed it. r²SCAN at 500 eV (PAW, Γ point, dipole correction) then relaxed it for up to 12 steps, towards 0.12 eV/Å. Atoms tagged 0 stayed where the potentials put them, and those tagged 2 moved as one body. The undoped stacks' and crystalline oxides' values were calculated beforehand in the DFT code, with the same PAW files. A threshold shift is the vacuum step of a blank, which is the same stack with a layer of HfO₂, less this stack's.", "check_against_measurements": "This method missed its check: for six elements, differences between mean shifts were 0.32 V off, where 0.25 was allowed and predicting no change gives 0.44. That supports a large change's direction, and not its size. The other quantities are unchecked. Measured with Sc alone, in other stacks: −0.05 V for a whole film of its oxide, with fixed charge taken out (Adachi et al., ECS Transactions 11(4), 157, 2007).", "limits": "There is no silicon channel, gate metal or fixed charge, and the layer was put at the interface by hand. The potentials have no explicit long-range electrostatics. PET-MAD's energies favour large dipoles more than r²SCAN's do, so it probably exaggerates differences between layers. The slab's free faces can set its gap. The melt's height is fixed by an assumed volume for each oxide, which the added thickness mostly repeats.", "note": "This is one small glass. Its step scatters from glass to glass by 0.6 to 1.2 V, depending on the layer, so only the mean of many is a prediction. A state's shares are as the DFT code divides it among the atoms, and another division would give other shares.", "zero_of_the_shifts": "The blank only adds HfO₂ to HfO₂, which should shift nothing, yet its vacuum step lies 0.26 ± 0.05 V from that of the stack with no layer, for an unknown cause. So the zero of these shifts is unsure by about that much, and those from the blank were mostly more negative than the measured ones.", "threshold_shift_of_all_cells_V": {"mean": -0.344, "standard_error": 0.061, "cells": 128, "mean_from_the_stack_with_no_layer": -0.079}, "r2SCAN": {"vacuum_step_hafnia_less_silica_eV": -0.657, "slab_gap_eV": 4.331, "highest_filled_state_shares": {"Si": 0.0, "O": 0.95, "Hf": 0.05, "Sc": 0.0, "La": 0.0}, "lowest_empty_state_shares": {"Si": 0.01, "O": 0.39, "Hf": 0.25, "Sc": 0.12, "La": 0.23}, "threshold_shift_V": -1.364, "largest_force_left_eV_per_angstrom": 0.104, "dopants": {"La": {"effective_coordination_number": 4.87, "oxygen_bond_angstrom": 2.408, "share_of_its_oxygens_on_Si": 0.42, "share_of_its_oxygens_on_Hf": 0.67}, "Sc": {"effective_coordination_number": 4.49, "oxygen_bond_angstrom": 2.041, "share_of_its_oxygens_on_Si": 0.52, "share_of_its_oxygens_on_Hf": 0.52}}, "Si_O_Si_bridges": 42, "oxygens_on_one_Si": 12, "O_O_bonds": 0}, "structure_from_the_learned_potentials": {"cell_angstrom": [10.5, 10.5, 29.0], "elements": "Si O O Si O O Si O O O O O O O O O O O Si Si O Si O O O O Si Si O O Si O O Si Si O Si O Si Si O O O O Si Si O O O O O O O Si Si O O O Si Si Si O O Si O O O Si O O O Si O Hf Hf O Hf O O O Hf O O Hf O O O O O O Hf Hf Hf O O O O Hf O Hf Hf O O Hf Hf O O Hf O Hf Hf O Hf O Hf O Hf O O O O O Hf O O Hf O O O Hf O O O O O O O O O O O Hf O Hf O O O Sc O Sc La Sc O O La O Sc O O Sc O O O Sc", "tags": "11011001011100100110111101100100010001010000011110010010001101101000101011122212211221222112121122221112122112222112111122112212112121122122111211111111111111111111", "positions_angstrom": [[5.211, 9.353, 11.152], [3.435, 6.525, 10.038], [6.627, 9.704, 5.504], [1.145, 8.764, 12.267], [9.944, 5.543, 10.968], [6.718, 4.893, 7.698], [4.509, 2.993, 8.411], [5.897, 2.925, 9.262], [7.6, 8.615, 7.796], [2.11, 0.604, 19.164], [7.906, 9.867, 13.486], [6.526, 8.945, 10.311], [5.556, 5.339, 5.361], [1.045, 4.351, 6.022], [4.172, 9.94, 10.039], [8.348, 3.036, 8.361], [1.243, 9.675, 5.635], [7.488, 4.648, 10.345], [3.459, 6.848, 11.67], [0.204, 8.68, 6.412], [2.341, 2.222, 16.652], [6.69, 0.448, 13.454], [3.896, 5.686, 12.745], [0.858, 9.085, 10.677], [4.457, 6.346, 7.48], [10.293, 8.646, 13.17], [9.758, 4.481, 14.565], [7.862, 9.688, 6.581], [9.864, 2.401, 6.324], [10.245, 2.933, 10.674], [4.021, 10.445, 8.521], [7.293, 3.114, 5.913], [2.915, 6.08, 5.388], [0.814, 2.194, 9.703], [3.371, 5.82, 8.543], [4.822, 3.277, 6.832], [7.117, 3.914, 8.942], [0.373, 0.746, 9.218], [1.555, 5.878, 6.277], [8.377, 5.969, 10.862], [3.652, 4.265, 8.961], [3.831, 10.454, 5.4], [1.917, 5.953, 7.858], [3.85, 1.557, 8.61], [6.113, 4.17, 6.359], [2.801, 2.984, 11.788], [8.264, 7.076, 9.722], [1.994, 7.347, 12.195], [5.582, 10.428, 12.337], [1.891, 1.73, 6.253], [5.171, 9.845, 7.539], [2.141, 2.053, 10.645], [8.015, 0.734, 7.07], [0.844, 2.901, 6.758], [0.031, 4.191, 11.641], [9.223, 9.119, 5.903], [2.683, 10.059, 7.685], [0.941, 3.118, 8.371], [0.039, 9.681, 9.437], [7.798, 8.589, 9.398], [2.395, 0.167, 6.198], [4.554, 8.055, 11.84], [2.116, 9.907, 12.882], [8.362, 2.306, 6.89], [0.822, 4.282, 15.038], [4.749, 7.971, 5.482], [0.517, 7.113, 6.02], [4.431, 6.442, 5.866], [8.962, 9.622, 9.803], [0.293, 8.938, 8.018], [6.092, 0.522, 15.002], [5.069, 9.499, 5.94], [10.142, 5.892, 17.858], [5.995, 2.076, 19.354], [9.072, 0.193, 18.24], [3.717, 9.156, 21.82], [4.834, 7.407, 22.108], [6.199, 0.404, 23.581], [6.424, 4.132, 15.049], [3.715, 5.661, 21.82], [4.832, 0.406, 22.106], [6.405, 7.475, 14.78], [8.599, 0.71, 16.247], [7.498, 9.15, 23.209], [3.717, 2.158, 21.818], [10.285, 7.429, 19.977], [8.967, 5.653, 21.82], [6.243, 2.15, 21.622], [8.642, 0.4, 23.631], [7.463, 0.604, 19.396], [9.115, 7.484, 17.386], [2.249, 9.154, 23.213], [0.912, 5.651, 19.385], [3.393, 3.908, 23.632], [10.23, 0.307, 19.993], [4.98, 5.304, 17.861], [8.642, 3.899, 23.63], [4.832, 3.909, 22.106], [8.646, 7.402, 23.637], [7.494, 2.149, 23.207], [3.466, 0.421, 17.667], [7.345, 6.375, 17.207], [5.407, 3.855, 20.022], [2.246, 2.156, 23.208], [5.786, 5.907, 15.985], [0.95, 3.907, 23.582], [8.968, 9.15, 21.82], [1.204, 9.04, 19.492], [2.814, 8.979, 18.121], [10.086, 7.402, 22.112], [10.082, 3.901, 22.107], [0.997, 9.145, 21.629], [7.497, 5.651, 23.209], [10.222, 1.917, 17.949], [6.242, 9.364, 19.426], [3.398, 7.409, 23.639], [0.9, 2.216, 19.558], [5.351, 9.833, 17.635], [2.367, 5.707, 17.792], [4.932, 0.39, 19.968], [6.245, 9.148, 21.625], [6.205, 7.402, 23.582], [3.384, 3.898, 17.491], [2.274, 7.249, 19.804], [6.2, 3.905, 23.58], [2.246, 5.657, 23.212], [9.068, 8.376, 15.614], [0.993, 2.15, 21.624], [9.068, 3.27, 15.435], [7.28, 2.327, 15.776], [6.244, 5.652, 21.624], [2.193, 3.675, 19.156], [0.994, 5.65, 21.626], [10.263, 3.953, 20.026], [9.096, 5.902, 14.719], [3.392, 0.408, 23.631], [8.966, 2.149, 21.816], [7.936, 8.756, 18.507], [0.955, 7.401, 23.588], [0.951, 0.406, 23.582], [4.491, 2.182, 17.999], [3.68, 7.143, 18.308], [5.275, 7.504, 19.687], [10.082, 0.401, 22.107], [7.042, 2.755, 17.686], [3.83, 4.638, 15.576], [0.585, 0.832, 14.883], [2.459, 0.686, 14.274], [4.339, 3.29, 11.558], [2.627, 4.627, 14.092], [6.842, 5.479, 19.343], [0.378, 2.352, 16.123], [7.675, 6.3, 12.263], [4.431, 7.436, 16.417], [6.132, 4.105, 12.643], [10.425, 9.167, 17.871], [8.226, 7.501, 13.898], [2.729, 2.566, 13.394], [1.664, 4.273, 11.912], [5.257, 9.151, 15.738], [3.526, 10.284, 15.709], [7.107, 2.019, 13.327], [9.704, 3.968, 13.004], [9.562, 10.022, 14.661]]}, "structure_after_r2SCAN": {"cell_angstrom": [10.5, 10.5, 29.0], "elements": "Si O O Si O O Si O O O O O O O O O O O Si Si O Si O O O O Si Si O O Si O O Si Si O Si O Si Si O O O O Si Si O O O O O O O Si Si O O O Si Si Si O O Si O O O Si O O O Si O Hf Hf O Hf O O O Hf O O Hf O O O O O O Hf Hf Hf O O O O Hf O Hf Hf O O Hf Hf O O Hf O Hf Hf O Hf O Hf O Hf O O O O O Hf O O Hf O O O Hf O O O O O O O O O O O Hf O Hf O O O Sc O Sc La Sc O O La O Sc O O Sc O O O Sc", "tags": "11011001011100100110111101100100010001010000011110010010001101101000101011122212211221222112121122221112122112222112111122112212112121122122111211111111111111111111", "positions_angstrom": [[5.165, 9.343, 11.109], [3.441, 6.562, 9.998], [6.627, 9.704, 5.504], [1.137, 8.752, 12.197], [9.964, 5.567, 10.795], [6.718, 4.893, 7.698], [4.509, 2.993, 8.411], [5.902, 2.923, 9.255], [7.6, 8.615, 7.796], [2.026, 0.507, 18.851], [7.818, 9.871, 13.274], [6.486, 8.934, 10.28], [5.556, 5.339, 5.361], [1.045, 4.351, 6.022], [4.109, 9.89, 10.01], [8.348, 3.036, 8.361], [1.243, 9.675, 5.635], [7.506, 4.639, 10.321], [3.447, 6.857, 11.626], [0.204, 8.68, 6.412], [2.263, 2.211, 16.362], [6.633, 0.483, 13.304], [3.905, 5.66, 12.63], [0.897, 9.078, 10.604], [4.457, 6.346, 7.48], [10.249, 8.639, 13.028], [9.689, 4.593, 14.447], [7.862, 9.688, 6.581], [9.864, 2.401, 6.324], [10.162, 2.923, 10.637], [4.021, 10.445, 8.521], [7.293, 3.114, 5.913], [2.915, 6.08, 5.388], [0.728, 2.171, 9.675], [3.371, 5.82, 8.543], [4.822, 3.277, 6.832], [7.117, 3.914, 8.942], [0.249, 0.748, 9.157], [1.555, 5.878, 6.277], [8.393, 5.975, 10.784], [3.652, 4.265, 8.961], [3.831, 10.454, 5.4], [1.917, 5.953, 7.858], [3.85, 1.557, 8.61], [6.113, 4.17, 6.359], [2.741, 2.96, 11.679], [8.21, 7.049, 9.632], [1.974, 7.317, 12.162], [5.489, 10.478, 12.227], [1.891, 1.73, 6.253], [5.171, 9.845, 7.539], [2.046, 1.977, 10.606], [8.015, 0.734, 7.07], [0.844, 2.901, 6.758], [-0.004, 4.225, 11.529], [9.223, 9.119, 5.903], [2.683, 10.059, 7.685], [0.941, 3.118, 8.371], [0.01, 9.674, 9.425], [7.77, 8.576, 9.394], [2.395, 0.167, 6.198], [4.53, 8.06, 11.835], [2.109, 9.887, 12.798], [8.362, 2.306, 6.89], [0.762, 4.357, 14.851], [4.749, 7.971, 5.482], [0.517, 7.113, 6.02], [4.431, 6.442, 5.866], [8.947, 9.573, 9.837], [0.293, 8.938, 8.018], [6.002, 0.566, 14.818], [5.069, 9.499, 5.94], [10.07, 5.748, 17.459], [5.913, 1.992, 19.008], [8.989, 0.095, 17.891], [3.581, 9.06, 21.415], [4.699, 7.312, 21.704], [6.064, 0.309, 23.176], [6.389, 4.149, 14.79], [3.58, 5.565, 21.416], [4.696, 0.311, 21.701], [6.312, 7.483, 14.52], [8.491, 0.754, 15.948], [7.362, 9.054, 22.805], [3.581, 2.063, 21.414], [10.133, 7.329, 19.528], [8.832, 5.558, 21.416], [6.108, 2.055, 21.218], [8.506, 0.305, 23.227], [7.358, 0.524, 19.007], [9.071, 7.397, 17.087], [2.114, 9.059, 22.809], [0.818, 5.541, 18.992], [3.257, 3.812, 23.228], [10.12, 0.218, 19.611], [4.923, 5.274, 17.547], [8.506, 3.803, 23.226], [4.696, 3.813, 21.702], [8.511, 7.306, 23.233], [7.359, 2.054, 22.802], [3.467, 0.293, 17.451], [7.254, 6.357, 16.94], [5.198, 3.752, 19.622], [2.111, 2.061, 22.804], [5.694, 5.898, 15.708], [0.815, 3.811, 23.178], [8.833, 9.054, 21.415], [1.114, 8.958, 19.111], [2.744, 8.885, 17.812], [9.95, 7.306, 21.707], [9.946, 3.806, 21.702], [0.862, 9.05, 21.225], [7.361, 5.555, 22.805], [10.137, 1.829, 17.608], [6.183, 9.24, 19.061], [3.263, 7.313, 23.235], [0.82, 2.131, 19.182], [5.307, 9.655, 17.291], [2.305, 5.587, 17.453], [4.796, 0.292, 19.525], [6.11, 9.052, 21.221], [6.069, 7.306, 23.178], [3.366, 3.798, 17.228], [2.147, 7.152, 19.443], [6.065, 3.809, 23.176], [2.111, 5.561, 22.808], [8.899, 8.482, 15.419], [0.858, 2.055, 21.22], [8.99, 3.353, 15.259], [7.218, 2.376, 15.578], [6.109, 5.556, 21.22], [2.135, 3.583, 18.86], [0.859, 5.555, 21.222], [10.144, 3.855, 19.627], [9.069, 6.027, 14.663], [3.257, 0.312, 23.226], [8.83, 2.054, 21.412], [7.9, 8.68, 18.214], [0.82, 7.306, 23.183], [0.815, 0.311, 23.177], [4.526, 2.068, 17.543], [3.596, 7.046, 17.986], [5.164, 7.426, 19.355], [9.947, 0.305, 21.703], [7.028, 2.889, 17.497], [3.818, 4.564, 15.328], [0.488, 0.895, 14.608], [2.401, 0.733, 14.149], [4.272, 3.223, 11.405], [2.556, 4.667, 13.931], [6.837, 5.27, 18.963], [0.312, 2.403, 15.85], [7.688, 6.316, 12.165], [4.288, 7.37, 16.073], [6.075, 4.077, 12.451], [10.379, 9.108, 17.491], [8.162, 7.585, 13.724], [2.66, 2.6, 13.277], [1.631, 4.276, 11.756], [5.142, 9.079, 15.392], [3.444, 10.231, 15.493], [7.103, 2.03, 13.141], [9.624, 4.114, 12.872], [9.486, 10.079, 14.436]]}, "run_times": ["melt and quench of 2 cells with the learned potential PET-MAD, 64 runs (164 atoms): 1,986 to 5,424 s each on 4 vCPUs (AMD EPYC, Intel Xeon).", "r²SCAN relaxation, 128 runs (164 atoms): 110 to 802 s each on 16 vCPUs (AMD EPYC, Intel Xeon).", "HSE06 single point, 4 runs (164 atoms): 373 to 626 s each on 16 vCPUs (AMD EPYC, Intel Xeon)."]}